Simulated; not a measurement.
{"step": "N2H4* → NH2NH* + H*", "covered_by": "hfac*, 2 in the cell, or 1.3 a nm²", "abbreviations": {"hfac": "hexafluoroacetylacetonate, C5HO2F6"}, "face": "Rh(111)", "about": "Part of a network of reactions for the thermal atomic layer deposition of Rh on itself. The slab was cut from the crystal at rev-vdW-DF2's lattice (a = 3.811 Å), and is 6.6 Å thick, with its lowest 50% of atoms held. In rev-vdW-DF2's tests of this slab with Cl, CO and an adatom, a finer k-mesh than the energies' moved an energy of adsorption by up to 0.01 eV (0.6%), a wider cell (where the site was the same) by 0.04 eV (2.1%), and more held layers by 0.06 eV (3.0%), where the percentages are of those energies' mean size. The clean slab has no moment in rev-vdW-DF2, but r²SCAN+rVV10 has a magnetic state that is 3 meV an atom lower, which isn't used.", "method": "Plane-wave PAW DFT in our DFT code. rev-vdW-DF2 made the structures and vibrations, from starts that learned potentials proposed, and r²SCAN+rVV10, optB88-vdW and RPBE are single points on those structures. optB88-vdW is close kin to rev-vdW-DF2, so their agreement shows little. RPBE has no dispersion, so it binds large fragments too weakly, to the slab and to each other. A star marks what is adsorbed. Energies are electronic, with no zero-point energy unless they say so. PET-MAD ran with D3 dispersion. The slab is Rh100, with its lowest 50 atoms held, in a cell of 1.57 nm² by 25 Å, with a dipole correction. Its k-mesh is 2×2 shifted for structures and 3×3 for energies, which are extrapolated from a Gaussian smearing of 0.2 eV. Each energy had a search for lower electronic states. rev-vdW-DF2's also tested for a magnet, and the other methods have spin only where it found one. In a bond or a structure the slab's atoms are marked (s) and the layer's (l), and z is from the slab's highest atom under the layer alone. Atoms count as bonded within 1.22 times the sum of their covalent radii plus 0.1 Å, and hollows of different stacking aren't told apart. Wavenumbers are with the slab held still, so by the reduced mass the stretch of a bond to one of its atoms is too low, by up to about half where that atom is much the lighter. The layer is held still too, so the stretch of a heavy atom's bond to one of its light atoms can be several times too low. The layer's copies are spectators, and whatever the equation names is added to them. Every structure has that same count, which stay whole on the slab but are arranged anew, and its energy is taken against the layer alone, as its own search arranged it, which needn't be the lowest way. What is added can squeeze the spectators into the rest of a small cell, which can cost more than on a wide face at this coverage. Only a metal atom that is added, bare or in a complex, may bond to spectators, and not if one of its ligands is their like. Any other bond to one counts as another species, and so as another step. Whether such a layer would form, or last at a process's temperature, isn't tested here. Each reactant and product is at its lowest found, in a cell of its own with the whole layer.", "the_layer_alone_in_rev-vdW-DF2": {"copies_by_their_bonds": {"C to 1 Rh (×3); O to 1 Rh; O to 2 Rh": 2}}, "search": "The learned potential PET-MAD began 18 scans and 40 guesses with the bonds half made, tried tops in 64 further arrangements of the spectators, and refined the lowest. DFT tried 3 of its lowest paths, and a lower one may exist. Moves between sites, of the spectators too, are taken to be faster than the step.", "known_errors": ["Against 15 barriers of small molecules on Ru, Rh, Ir and NiAl, derived from measurements (three are those of functionals that match molecular beams, one of them RPBE), the mean absolute error was 0.41 eV (46% of the mean size) in rev-vdW-DF2, 0.50 (55%) in r²SCAN+rVV10, 0.35 (39%) in optB88-vdW and 0.16 (18%) in RPBE. On average rev-vdW-DF2 put the 7 from the gas 0.56 eV (77%) too low, the 5 splittings on the surface 0.29 eV (31%) too low and the 3 recombinations 0.28 eV (22%) too high. In rev-vdW-DF2, 29 differences between them of over 0.2 eV (0.87 on average) were 58% off, and 86% had the right sign. So rev-vdW-DF2 missed our pass mark (0.2 eV and 25%, with differences under 50% off and 85% right in sign). RPBE met it. Trends between faces are barely tested. No measured case had a halogen, a precursor or a large ligand, or was on Mo or a silicide.", "That check is of clean faces. Among spectators only two values were checked, water's binding among O on Ru and CO's barrier to burning among O on Rh (with 0.44 of a layer, against the measured 0.5), and the mean absolute error was 0.18 eV (20% of the mean size) in rev-vdW-DF2, 0.33 (37%) in r²SCAN+rVV10, 0.18 (21%) in optB88-vdW and 0.27 (30%) in RPBE. These are too few for a pass.", "A lower arrangement may exist. A fragment that is no step's reactant has seldom had such a start.", "Of 161 random states and tops on covered faces, a search twice as long from another seed found one lower by over 0.1 eV for 29 (18%), by 1.12 eV at most, and only a higher one for 25. It found one for 1 of the 2 that had none.", "In 14 random cases with no spin in the narrower cells, VASP's r²SCAN+rVV10 gave the saddles' heights over their two ends within 0.008 eV of this program's on average (1.0% of their mean size), and 0.04 eV at worst."], "outcome": "The top is a saddle that was converged on DFT's forces, with a negative curvature along its mode. DFT relaxations from its two sides gave the structures before and after it. Those could stop at 0.05 eV/Å, so either may be a shelf and no true minimum.", "top_above_the_reactants_eV": {"covered": {"rev-vdW-DF2": 1.08, "r²SCAN+rVV10": 1.14, "optB88-vdW": 1.11, "RPBE": 1.15, "range": "0.07 eV, 6% of their mean size (0.06 eV without RPBE)"}, "clean": {"rev-vdW-DF2": 0.83, "r²SCAN+rVV10": 0.88, "optB88-vdW": 0.86, "RPBE": 0.88}}, "top_above_the_free_molecule_eV": {"covered": {"rev-vdW-DF2": -1.08, "r²SCAN+rVV10": -1.22, "optB88-vdW": -1.05, "RPBE": 0.05, "range": "1.27 eV, 149% of their mean size (0.17 eV without RPBE)", "signs": "differ, but only by RPBE's"}, "clean": {"rev-vdW-DF2": -0.73, "r²SCAN+rVV10": -0.88, "optB88-vdW": -0.66, "RPBE": 0.28}}, "top_above_the_products_eV": {"covered": {"rev-vdW-DF2": 1.2, "r²SCAN+rVV10": 1.32, "optB88-vdW": 1.16, "RPBE": 1.28, "range": "0.16 eV, 13% of their mean size (0.16 eV without RPBE)"}, "clean": {"rev-vdW-DF2": 1.24, "r²SCAN+rVV10": 1.38, "optB88-vdW": 1.21, "RPBE": 1.16}}, "reaction_energy_eV": {"covered": {"rev-vdW-DF2": -0.12, "r²SCAN+rVV10": -0.17, "optB88-vdW": -0.05, "RPBE": -0.12, "range": "0.12 eV, 104% of their mean size (0.12 eV without RPBE)", "signs": "agree"}, "clean": {"rev-vdW-DF2": -0.4, "r²SCAN+rVV10": -0.5, "optB88-vdW": -0.35, "RPBE": -0.28}}, "rise_of_the_top_from_the_clean_face_eV": {"rev-vdW-DF2": -0.35, "r²SCAN+rVV10": -0.34, "optB88-vdW": -0.39, "RPBE": -0.22, "range": "0.17 eV, 52% of their mean size (0.05 eV without RPBE)", "signs": "agree"}, "rates": {"about": "By transition-state theory, at kT/h over the highest in free energy of the top and the two sides, with no tunnelling, diffusion or count of equivalent paths. Where two fragments meet, a constant is per site, and is to be multiplied by both coverages. The adsorbate's atoms vibrate harmonically on a rigid slab, with imaginary modes and those under 50 cm⁻¹ raised to that, which understates the entropy of what is loosely bound. They leave out the layer's own vibrations and the entropy of its arrangements.", "°C": [200, 300, 400], "forward": {"rev-vdW-DF2_zero_point_change_to_the_top_eV": -0.24, "rev-vdW-DF2_prefactor_over_the_top_at_300_°C_per_s": "9.0e+12", "log10_rate_constant_per_s": {"rev-vdW-DF2": [3.9, 5.6, 6.7], "r²SCAN+rVV10": [3.2, 5.0, 6.3], "optB88-vdW": [3.6, 5.3, 6.5], "RPBE": [3.2, 4.9, 6.2], "range": [0.7, 0.7, 0.5], "range_without_RPBE": [0.7, 0.6, 0.4]}}, "backward": {"rev-vdW-DF2_zero_point_change_to_the_top_eV": -0.07, "rev-vdW-DF2_prefactor_over_the_top_at_300_°C_per_s": "1.8e+13", "log10_rate_constant_per_s": {"rev-vdW-DF2": [1.2, 3.3, 4.9], "r²SCAN+rVV10": [-0.2, 2.3, 4.0], "optB88-vdW": [1.5, 3.6, 5.1], "RPBE": [0.3, 2.6, 4.3], "range": [1.7, 1.3, 1.1], "range_without_RPBE": [1.7, 1.3, 1.1]}}, "from_the_gas": {"about": "Of an ideal gas that is trapped at every collision, and then either leaves or takes this step, on 15 sites a nm². It assumes a free way to where the path begins, which may be a ready hole in the layer, so the real chance may be orders of magnitude lower.", "collisions_per_site_and_s_at_10_Pa": [14000.0, 13000.0, 12000.0], "log10_chance_per_collision_if_the_way_in_is_free": {"rev-vdW-DF2": [0.0, 0.0, 0.0], "r²SCAN+rVV10": [0.0, 0.0, 0.0], "optB88-vdW": [0.0, 0.0, 0.0], "RPBE": [-3.9, -3.9, -3.9], "range": [3.9, 3.9, 3.9], "range_without_RPBE": [0.0, 0.0, 0.0]}}}, "in_rev-vdW-DF2": {"apart": {"N2H4*": "N to 1 Rh (×2)", "H*": "H to 3 Rh", "NH2NH*": "N to 2 Rh; N to 1 Rh"}, "along_the_path": {"before": {"eV_against_the_top_on_the_structures_mesh": -1.08, "parting_N4–H6_Å": 1.03, "bonded": "N to 1 Rh (×2)"}, "top": {"eV_against_the_top_on_the_structures_mesh": 0.0, "parting_N4–H6_Å": 1.64, "bonded": "N to 1 Rh (×2); H to 1 Rh"}, "after": {"eV_against_the_top_on_the_structures_mesh": -0.58, "parting_N4–H6_Å": 3.25, "bonded": "N to 1 Rh (×2); H to 3 Rh"}}, "at_the_top": {"bonds_to_the_slab_Å": {"N1–Rh(s)": [2.1], "N4–Rh(s)": [2.05], "H6–Rh(s)": [1.67]}, "own_bonds_Å": {"N1–H2": 1.03, "N1–H3": 1.03, "N1–N4": 1.44, "N4–H5": 1.03}, "bader_charge_e": 0.09, "bader_charges_e": {"N1": -0.66, "H2": 0.44, "H3": 0.4, "N4": -0.59, "H5": 0.39, "H6": 0.11}, "work_function_eV": {"the_layer_alone": 5.93, "with_it": 5.52}, "wavenumbers_cm-1": "761i 169 217 288 401 448 536 576 661 901 1050 1173 1274 1304 1560 3225 3306 3337", "to_the_nearest_spectators_Å": ["H2–O(l) 2.16", "N4–F(l) 3.26"], "structure_Å": "N1 0.00 0.00 1.84; H2 0.23 0.92 2.24; H3 0.49 -0.75 2.34; N4 -1.41 -0.27 1.78; H5 -1.91 0.19 2.55; H6 -1.37 -1.82 1.25; Rh(s) 0.59 0.02 -0.18; Rh(s) -2.09 0.04 -0.13; Rh(s) -0.75 -2.34 -0.21; O(l) 1.49 2.63 1.84; F(l) -4.22 -1.73 2.59"}}, "notes": ["Some of the clean face's values are from a cell of another width."], "doubts": ["The barrier to getting through the layer from the gas has no estimate here, and may be what limits this step."], "run_times": ["a search for a fragment's layers with the learned potential PET-MAD (184 atoms): 4,902 s on 16 vCPUs (AMD EPYC).", "anneals by molecular dynamics, and relaxations with a learned potential, and not DFT (128 atoms): 99 s on one shared H100.", "relaxations with a learned potential, and not DFT (128 atoms): 2 s on one shared H100.", "rev-vdW-DF2 relaxation of a slab in our DFT code, 4 runs (128 atoms): 282 to 428 s each on 16 vCPUs (AMD EPYC).", "rev-vdW-DF2 single point on a slab in our DFT code, with a search for lower electronic states, 4 runs (128 to 134 atoms): 104 to 2,424 s each on 16 vCPUs (AMD EPYC, Intel Xeon).", "a search for a fragment's poses with the learned potential PET-MAD (106 atoms): 312 s on 16 vCPUs (AMD EPYC).", "a search for a step's saddles with the learned potential PET-MAD, 2 runs (106 to 134 atoms): 1,456 to 2,065 s each on 16 vCPUs (AMD EPYC, Intel Xeon).", "a search for a fragment's poses among spectators with the learned potential PET-MAD (134 atoms): 517 s on 16 vCPUs (AMD EPYC).", "rev-vdW-DF2 search for a saddle and its ends in our DFT code, with the learned potential PET-MAD choosing the steps (134 atoms): 1,676 s on 16 vCPUs (AMD EPYC).", "r²SCAN+rVV10 single point on a slab in our DFT code, with a search for lower electronic states, 2 runs (128 to 134 atoms): 649 to 762 s each on 16 vCPUs (AMD EPYC, Intel Xeon).", "optB88-vdW single point on a slab in our DFT code, with a search for lower electronic states, 2 runs (128 to 134 atoms): 308 to 548 s each on 16 vCPUs (Intel Xeon).", "RPBE single point on a slab in our DFT code, with a search for lower electronic states, 2 runs (128 to 134 atoms): 88 to 91 s each on 16 vCPUs (AMD EPYC).", "rev-vdW-DF2 force constants of an adsorbate by finite differences in our DFT code (134 atoms): 2,709 s on 16 vCPUs (Intel Xeon)."]}